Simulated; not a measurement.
{"formula": "Li3NiCoMnO6", "space_group": "C2", "property": "relaxed structure and ground state", "method": {"name": "BEEF-vdW", "program": "VASP 6.6.1", "in_general": "The crystal is relaxed with density functional theory in VASP, a plane-wave PAW code, using BEEF-vdW, a nonlocal van der Waals functional that was trained on molecules, solids and surfaces, with spin. DFT starts from a learned potential's guess (PET-MAD or PET-OMat) where that lies near the starting structure, and from the starting structure too where the guess goes far. A few collinear magnetic orders are tried wherever a moment survives, and the relaxation keeps the starting symmetry unless such an order lowers it. All this is at 0 K, for perfectly ordered crystals, without zero-point energy, spin–orbit coupling or a Hubbard U. VASP gives the energies, forces and stresses, and our own optimiser moves the atoms and the cell, with the stress corrected for the finite cutoff.", "caveats": ["The real crystal has Ni, Co and Mn mixed on one site. This is an ordered model of it."]}, "structure": {"cell": {"a": 5.034, "b": 8.674, "c": 5.061, "beta": 109.52}, "sites": [["Li", "2a", 0, 0, 0], ["Li", "2a", 0, 0.3316, 0], ["Li", "2a", 0, 0.6718, 0], ["Ni", "2b", 0, 0.1672, 0.5], ["Co", "2b", 0, 0.8332, 0.5], ["Mn", "2b", 0, 0.4994, 0.5], ["O", "4c", 0.2235, 0.6648, 0.7271], ["O", "4c", 0.2472, 0.4913, 0.2778], ["O", "4c", 0.2509, 0.3435, 0.7256]], "relaxed_in": "BEEF-vdW", "starting_structure": "a calculated one from the Materials Project", "before_relaxation": {"space_group": "C2", "cell": {"a": 5.041, "b": 8.854, "c": 5.12, "beta": 108.85}, "sites": [["Li", "2a", 0, 0, 0], ["Li", "2a", 0, 0.3322, 0], ["Li", "2a", 0, 0.6652, 0], ["Ni", "2b", 0, 0.1656, 0.5], ["Co", "2b", 0, 0.8304, 0.5], ["Mn", "2b", 0, 0.4996, 0.5], ["O", "4c", 0.2273, 0.658, 0.7309], ["O", "4c", 0.2406, 0.496, 0.2742], ["O", "4c", 0.2451, 0.3435, 0.7255]]}}, "values": {"volume_Å3_per_atom": 8.68, "density_g_per_cm3": 4.61, "formation_energy_eV_per_atom": -1.623, "band_gap_eV": 1.06, "least_direct_gap_eV": 1.06, "magnetic_order": "antiferromagnetic", "net_spin_moment_μB_per_formula_unit": 0.0, "largest_atomic_spin_moment_μB": 2.53}, "notes_on_the_results": {"notes": ["Relaxed Li₃NiCoMnO₆: space group C2, 12 atoms in the primitive cell, 8.68 Å³ per atom, 4.61 g/cm³", "Neighbours: Li1, Li2 and Li3 have 6 O at 2.04 to 2.19 Å [LiO₆ octahedron, angles 82 to 97°]. Ni has 6 O (2 at 2.06, 2 at 2.07 and 2 at 2.08 Å) [NiO₆ octahedron, angles 84 to 96°]. Co has 6 O (2 at 1.95 and 4 at 1.96 Å) [CoO₆ octahedron, angles 83 to 93°]. Mn has 6 O at 1.94 Å [MnO₆ octahedron, angles 84 to 93°]. O1, O2 and O3 have 1 Mn at 1.94 Å, 1 Co at 1.95 to 1.96 Å, 3 Li at 2.04 to 2.19 Å and 1 Ni at 2.06 to 2.08 Å. The shortest Li–Li distance is 2.85 Å, Ni–Mn 2.88 Å, Li–Co 2.89 Å, Co–Mn 2.90 Å, Ni–Co 2.90 Å, Li–Ni 2.90 Å and Li–Mn 2.91 Å.", "Formation energy: −1.623 eV per atom, from bcc Li (space group Im-3m), ferromagnetic fcc Ni (space group Fm-3m), ferromagnetic hcp Co (space group P6_3/mmc), α-Mn (space group I-43m, taken as ferrimagnetic, unlike the real metal) and O₂ molecules.", "Magnetism: undecided, since the lowest states are too close to rank with confidence. One has a net moment of 1.0 μB per formula unit, and the results here are for another, which is antiferromagnetic, with no net moment. Spins are parallel out to 2.88 Å, and opposed in all of the Mn–Ni pairs at 2.91 Å. The spins form alternating (100) layers, 2.4 Å apart. The moments within atomic spheres, whose radii are about 0.4 of each atom's shortest bond and so grow with it, are Ni ±1.52, Mn ±2.53, O1 ±0.07, O2 ±0.06, O3 ±0.08 μB.", "This is the lowest state found from 18 collinear starts. On the structure relaxed from parallel spins, rougher runs with fewer k-points give the states these energies in meV per Ni or Mn atom, by the share of pairs that are opposed: 2/3 of Mn–Ni at 2.90 Å, 2/3 of Ni–Ni at 5.02 Å, half of Mn–Ni at 5.06 Å and all of Ni–Ni at 5.07 Å, −8.5; 2/3 of Mn–Ni at 2.90 Å, 2/3 of Ni–Ni at 5.02 Å, half of Mn–Ni at 5.06 Å and none of Ni–Ni at 5.07 Å, −7.5; this order (2/3 of Mn–Ni at 2.90 Å, 2/3 of Ni–Ni at 5.02 Å, all of Mn–Ni at 5.06 Å and none of Ni–Ni at 5.07 Å), −7.5; all of Mn–Ni at 2.90 Å, none of Ni–Ni at 5.02 Å, none of Mn–Ni at 5.06 Å and all of Ni–Ni at 5.07 Å, −6.3; Mn opposed to Ni (all of Mn–Ni at 2.90 Å, none of Ni–Ni at 5.02 Å, all of Mn–Ni at 5.06 Å and none of Ni–Ni at 5.07 Å), −5.7; parallel, 0. With each relaxed and with the full k-points, this state lies 9.2 meV per Ni or Mn atom below parallel spins. The order that is lowest in the list ends 0.4 meV per Ni or Mn atom above this one. In the rougher runs, an opposed order at −7.5 meV per Ni or Mn atom has a gap in BEEF-vdW that is 0.10 eV wider than parallel spins'. The list leaves out further states, from −6.7 up.", "Band gap (BEEF-vdW): 1.06 eV, direct. That is in the zone of the magnetic cell, which is twice as large as the crystal's primitive cell and folds its bands."]}, "run_times": {"this_calculation": ["VASP, BEEF-vdW single point, 13 runs (12 atoms): from 25 s (36 k-points, light settings) to 8.8 min (150 k-points, spin-polarised, light settings) on 16 vCPUs, summing to 37 min.", "VASP, BEEF-vdW single point, 13 runs (24 atoms, spin-polarised): from 76 s (20 k-points, light settings) to 7.9 min (96 k-points) on 32 vCPUs, summing to 35 min.", "The learned potential PET-OMat, finite-difference Hessian to precondition DFT's relaxation, 4 runs: from 9 s (12 atoms) to 11 s (24 atoms) on 4 vCPUs (AMD EPYC), summing to 39 s.", "VASP, BEEF-vdW relaxation, 2 runs (12 atoms, 60 k-points, spin-polarised): 3.7 min (4 steps) and 4.0 min (3 steps) on 16 vCPUs (AMD EPYC).", "VASP, BEEF-vdW relaxation, 2 runs (24 atoms, spin-polarised): 5.8 min (32 k-points, 4 steps) and 6.7 min (36 k-points, 3 steps) on 32 vCPUs.", "VASP, BEEF-vdW single point with band energies (24 atoms, 96 k-points, bands at 129 k-points, spin-polarised): 28 min on 32 vCPUs (AMD EPYC).", "Together these used 52 vCPU-hours."]}}